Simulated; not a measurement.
{"formula": "AgAu2Bi", "space_group": "P4/mmm", "property": "Mössbauer parameters", "of": {"nucleus": "197Au"}, "method": {"name": "r²SCAN", "program": "dft", "known_error": "Those of linear gold(I) were 11 to 38% too small, and those of square-planar gold(III) up to 1.9 mm/s off, most of all where the measured one is near zero."}, "notes": ["Spin–orbit coupling is left out, which can move the gradients at and beside Au and Bi. In our tests it moved some heavy elements' by next to nothing, and Bi's in Bi₂Se₃ by over half."], "values": {"sites": {"Au": {"isomer_shift_mm_per_s": null, "quadrupole_splitting_mm_per_s": -0.52, "Vzz_1e21_V_per_m2": -4.66, "asymmetry": 0.54, "Vzz_axis": "at right angles to c"}}}, "structure": {"cell": {"a": 4.375, "c": 4.269}, "sites": [["Ag", "1a", 0, 0, 0], ["Au", "2e", 0, 0.5, 0.5], ["Bi", "1c", 0.5, 0.5, 0]], "relaxed_in": "r²SCAN", "starting_structure": "a calculated one from the Alexandria database"}, "ground_state": {"method": "r²SCAN", "program": "dft", "energy_above_hull_meV_per_atom": 131, "magnetic_order": "none"}, "notes_on_the_results": {"notes": ["The parameters are for atoms at rest. Velocities are for the γ ray of 77.3 keV. The splitting has the sign of eQVzz, for the ground level's tabulated quadrupole moment Q of +547 mb (Stone, IAEA, INDC(NDS)-0833, 2021).", "At Au the isomer shift comes out as +0.76 mm/s.", "By Löwdin's projections in the DFT code, Au's d orbitals hold 9.77 electrons, and dxy + dx²−y² − (dxz + dyz)/2 − dz² is −0.04, with z along the axis of Vzz. These counts move charge from anions to cations, so they compare only between sites with like neighbours, and to about 0.03 electron. A positive imbalance makes Vzz more positive, but uneven p orbitals, which aren't counted, often outweigh it.", "The isomer shift is against a source in Pt, from the density at the nucleus by a straight line that is fitted to the measured shifts of 12 sites. It misses those by nearly a fifth of their range, so the shift isn't given as a value."]}, "run_times": {"this_property": ["r²SCAN single point with electric field gradients (4 atoms, 11,664 k-points): 2.1 min on 4 vCPUs (Intel Xeon).", "r²SCAN single point with electric field gradients on a coarser k-mesh as a check (4 atoms, 4,732 k-points): 24 s on 4 vCPUs (Intel Xeon).", "r²SCAN single point (4 atoms, 2,592 k-points): 44 s on 4 vCPUs (Intel Xeon).", "Together these used 13 vCPU-minutes."]}}